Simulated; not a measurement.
{"formula": "K6OSe2", "space_group": "P-3m1", "property": "refractive index and optical absorption", "method": {"name": "r²SCAN+rVV10 by independent particles, moved to HSE06's gap, without excitons, local fields, phonons or spin–orbit coupling", "program": "dft", "known_error": "In our tests on 54 crystals with direct gaps over 1.2 eV, it missed the refractive index measured below the gap by 3% on average, while Abbe numbers were about a quarter too high, and absorption near the edge was often only half the measured."}, "notes": ["The onsets share the error of HSE06's gap. In our tests on 150 semiconductors to which it gave 1 to 4 eV, HSE06 missed the measured gap by 0.3 eV on average, and was up to about 1 eV too narrow in ionic ones.", "The remaining notes are on the crystal's structure and ground state.", "The gap in r²SCAN+rVV10 is typically 20 to 30% too narrow, by our tests."], "structure": {"cell": {"a": 7.262, "c": 5.489}, "sites": [["K", "6i", 0.1758, 0.8242, 0.2313], ["O", "1a", 0, 0, 0], ["Se", "2d", "1/3", "2/3", 0.7387]], "relaxed_in": "r²SCAN+rVV10", "starting_structure": "a calculated one from the Alexandria database"}, "values": {"refractive_index_at_long_wavelengths": 1.86, "electronic_permittivity": 3.46, "refractive_index_at_589_nm": 1.94, "refractive_index_at_589_nm_by_polarisation": {"across c": 1.93, "along c": 1.96}, "birefringence_at_long_wavelengths": 0.019, "birefringence_at_589_nm": 0.027, "abbe_number": 12, "onset_of_direct_absorption_at_1_per_μm_eV": 2.87, "onset_above_band_gap_eV": 0.05, "onset_of_direct_absorption_at_10_per_μm_eV": 3.8, "direct_absorption_at_589_nm_per_μm": 0, "efficiency_of_an_ideal_solar_cell_0.5_μm_thick_by_direct_absorption_percent": 5.8}, "ground_state": {"method": "r²SCAN+rVV10", "program": "dft", "energy_above_hull_meV_per_atom": 0, "magnetic_order": "none"}, "notes_on_the_results": {"notes": ["Every transition is moved up by 0.70 eV, which makes the least direct gap 2.82 eV, as in HSE06. That is also its band gap.", "The transition across r²SCAN+rVV10's least direct gap, at Γ, is allowed: its Kane energy 2|p|²/m is 1.45 eV, as a mean over polarisations (2.2 across c and 0.00 along c). That is summed over the 2 transitions within about 0.03 eV of the lowest.", "Some polarisation reaches 1 per μm at 2.84 eV, and at 3.14 eV all of them do, a spread of 0.30 eV. By axis, it is first reached at 2.84 eV across c and 3.14 eV along c.", "Up to 10 eV, the mean ε₂, smoothed by 0.1 eV, has peaks of 1.7 at 4.1 eV and 6.9 at 6.4 eV.", "Sunlight (AM1.5G) offers 3.0 mA/cm² above the band gap of 2.82 eV, of which a film 500 nm thick on a mirror, with no reflection at its front, absorbs 2.5. With only the radiative loss of a perfect absorber with that gap, a film's efficiency would be 5.8%."]}, "run_times": {"this_property": ["HSE06 single point with band energies (9 atoms, 60 k-points, bands at 4 k-points): 14 s on 16 vCPUs (AMD EPYC).", "r²SCAN+rVV10 single point with independent-particle optics (9 atoms, 80 k-points, 92 bands, k·p interpolation between the k-points): 16 s on 4 vCPUs (AMD EPYC).", "r²SCAN+rVV10 single point with independent-particle optics (9 atoms, 80 k-points, 1 k-point for the optics, 17 empty bands): 10 s on 4 vCPUs (AMD EPYC).", "Together these used 5.5 vCPU-minutes."]}}